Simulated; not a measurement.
{"formula": "TlAgMnBr4", "space_group": "P2_1/m", "property": "refractive index and optical absorption", "method": {"name": "r²SCAN+U+rVV10 by independent particles, moved to HSE06's gap, without excitons, local fields, phonons or spin–orbit coupling", "program": "dft", "known_error": "We have no test on magnets, and in our tests on 54 other crystals with direct gaps over 1.2 eV, it missed the refractive index measured below the gap by 3% on average."}, "notes": ["In a magnet one shift for all transitions is crude, and those within an ion's own shell, which colour many such crystals, are missing. If p, d or f levels of Tl form a band edge, spin–orbit coupling mixes them, which can brighten a weak or forbidden transition, though not one that parity forbids, and can shrink the spread between polarisations.", "Spin–orbit coupling, which is left out, narrows the band gap by an estimated 0.12 eV, and may move the onsets by as much.", "The onsets share the error of HSE06's gap. In our tests on 44 magnetic insulators of 3d metals, HSE06 missed the measured gap, mostly an edge of absorption, by 0.7 eV on average, and was usually too wide.", "Coordinates of k are in the reciprocal axes of the conventional cell.", "The remaining notes are on the crystal's structure and ground state.", "In our tests on five chlorides and bromides, the gap in r²SCAN with a U was up to 1.5 eV too narrow.", "With spin–orbit coupling a gap in r²SCAN+U+rVV10 is usually too narrow, so it needn't be nearer the real one than the gap without.", "r²SCAN+U+rVV10 can choose the wrong magnetic order, or give one to a crystal that really has none."], "caution": "The crystal's structure or ground state is in some doubt; see the notes after the results.", "values": {"refractive_index_at_long_wavelengths": 2.04, "electronic_permittivity": 4.16, "refractive_index_at_589_nm": 2.11, "refractive_index_at_589_nm_by_polarisation": {"along b": 2.07, "at 25° from a": 2.09, "at 10° from c": 2.18}, "birefringence_at_long_wavelengths": 0.097, "birefringence_at_589_nm": 0.11, "abbe_number": 21, "onset_of_direct_absorption_at_1_per_μm_eV": 4.18, "onset_above_band_gap_eV": 0.32, "onset_of_direct_absorption_at_10_per_μm_eV": 4.58, "direct_absorption_at_589_nm_per_μm": 0, "efficiency_of_an_ideal_solar_cell_0.5_μm_thick_by_direct_absorption_percent": 0.0}, "structure": {"cell": {"a": 6.507, "b": 7.354, "c": 8.937, "beta": 104.37}, "sites": [["Tl", "2e", 0.2127, 0.25, 0.0467], ["Ag", "2e", 0.1718, 0.25, 0.5256], ["Mn", "2e", 0.7656, 0.25, 0.6734], ["Br", "2e", 0.5145, 0.25, 0.4136], ["Br", "2e", 0.6338, 0.25, 0.9113], ["Br", "4f", 0.0447, -0.0014, 0.7198]], "relaxed_in": "r²SCAN+U+rVV10 (U = 1.7 eV on Mn)", "starting_structure": "a calculated one from the Alexandria database"}, "ground_state": {"method": "r²SCAN+U+rVV10", "program": "dft", "energy_above_hull_meV_per_atom": 71, "magnetic_order": "antiferromagnetic"}, "notes_on_the_results": {"notes": ["Every transition is moved up by 0.71 eV, which makes the least direct gap 3.94 eV, as in HSE06. The band gap in HSE06 is 3.86 eV, and without phonons nothing is absorbed between the two.", "The transition across r²SCAN+U+rVV10's least direct gap, at the zone-boundary point k = (0, 0, 0.5), is weak: its Kane energy 2|p|²/m is 0.12 eV, as a mean over polarisations. The first transition at that point whose mean Kane energy is 1 eV or more lies 0.38 eV higher.", "Some polarisation reaches 1 per μm at 4.10 eV, and at 4.25 eV all of them do, a spread of 0.15 eV. The first polarisation lies at 13° from c and the last at 47° from a, 71° apart.", "Up to 11 eV, the mean ε₂, smoothed by 0.1 eV, has peaks of 6.0 at 6.0 eV and 4.5 at 8.3 eV.", "The remaining notes are on the crystal's structure and ground state.", "In rougher runs, whose k-points may differ, another magnetic order lies only 1.7 meV per Mn above the one that is given, and has a gap in r²SCAN+U+rVV10 that is about 0.3 eV wider."]}, "run_times": {"this_property": ["HSE06 single point with band energies (14 atoms, 18 k-points, bands at 9 k-points, spin-polarised): 95 s on 16 vCPUs (Intel Xeon).", "r²SCAN+U+rVV10 single point with independent-particle optics (14 atoms, 90 k-points, 158 bands, k·p interpolation between the k-points, spin-polarised): 4.0 min on 16 vCPUs (Intel Xeon).", "r²SCAN+U+rVV10 single point with independent-particle optics (14 atoms, 90 k-points, 1 k-point for the optics, 41 empty bands, spin-polarised): 90 s on 16 vCPUs (Intel Xeon).", "Together these used 1.9 vCPU-hours."]}}